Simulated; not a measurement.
{"formula": "BiCu3O2(SeO3)2Cl", "space_group": "Pmmn", "property": "band gap", "method": {"name": "HSE06, without phonons or spin–orbit coupling, but for the values that name the coupling", "program": "dft", "known_error": "In our tests on nine magnetic oxides of copper, HSE06's gap was always wider than the measured one, by 1.4 eV on average."}, "notes": ["The least direct gap is taken within one spin.", "Excitations within a partly filled d shell can absorb light far below this gap.", "That is with the moments along c, and is only an estimate, since a magnet's band edges may be other states in the two methods.", "Coordinates of k are in the reciprocal axes of the conventional cell.", "The remaining notes are on the crystal's structure and ground state.", "r²SCAN+rVV10 can choose the wrong magnetic order, or give one to a crystal that really has none."], "caution": "The crystal's structure or ground state is in some doubt; see the notes after the results.", "structure": {"origin_choice": 2, "cell": {"a": 6.296, "b": 9.625, "c": 7.19}, "sites": [["Bi", "2a", 0.25, 0.25, 0.2478], ["Cu", "2a", 0.25, 0.25, 0.7928], ["Cu", "4c", 0, 0, 0], ["Se", "4e", 0.25, 0.5565, 0.6053], ["Cl", "2b", 0.25, 0.75, 0.1437], ["O", "4e", 0.25, 0.1134, 0.9901], ["O", "4e", 0.25, 0.1184, 0.5863], ["O", "8g", 0.0391, 0.5823, 0.7521]], "relaxed_in": "r²SCAN+rVV10", "starting_structure": "a measured one from the Crystallography Open Database"}, "values": {"band_gap_eV": 3.27, "gap_type": "indirect", "valence_top_at": "Γ", "conduction_bottom_at": "zone-boundary point k = (0, 0, 0.5)", "least_direct_gap_eV": 3.38, "least_direct_gap_at": "Γ", "band_gap_with_spin_orbit_eV": 3.25, "sizes_of_the_largest_moments_within_atomic_spheres_μB": {"Cu": 0.75, "O": 0.19}}, "ground_state": {"method": "r²SCAN+rVV10", "program": "dft", "energy_above_hull_meV_per_atom": 0, "band_gap_eV": 1.05, "band_gap_with_spin_orbit_eV": 1.03, "magnetic_order": "ferromagnetic", "kind_of_order_is_decided_in_this_method": false}, "notes_on_the_results": {"notes": ["Both edges belong to the minority spin.", "The gap with spin–orbit coupling is HSE06's, less the 0.02 eV that the coupling takes from the gap in r²SCAN+rVV10 on this structure.", "The remaining notes are on the crystal's structure and ground state.", "The magnetic order is undecided, since the lowest states are too close to rank with confidence.", "The gap depends on the order: in r²SCAN+rVV10 and on the same k-points, another state, with opposed spins and no net moment, has a gap that is 0.07 eV wider."]}, "run_times": {"this_property": ["HSE06 single point with band energies (30 atoms, 24 k-points, bands at 5 k-points, spin-polarised): 96 s on 32 vCPUs (Intel Xeon)."]}}